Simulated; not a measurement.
{"formula": "Ba4In2Te2S5", "space_group": "P4/mbm", "property": "vacancy", "of": {"defect": "S vacancy", "site": ["S", "8k", 0.3433, 0.8433, 0.1952], "charge": 0}, "method": {"name": "r²SCAN+rVV10 supercell, relaxed in a fixed cell", "program": "dft", "known_error": "In 25 pure metals the vacancy's energy was 0.3 eV from the measured one on average and up to 1.1 eV off, and five vacancies other than O's in compounds with a gap were 0.2 to 1.1 eV too low; no alloy or metallic compound was checked, and of magnetic compounds only two oxides, whose O vacancies were 0.3 and 0.9 eV too high."}, "notes": ["It is in a supercell of 78 atoms that repeats every 11.8 Å.", "In the compound the chemical potential of S is at most its element's, and wherever it is lower, the vacancy costs less by as much.", "Only the neutral defect was calculated, though in a crystal with a gap a charged one may cost less.", "An element's sites are numbered in the order in which the structure lists them.", "The values leave out spin–orbit coupling.", "The remaining notes are on the crystal's structure and ground state.", "The gap in r²SCAN+rVV10 is typically 20 to 30% too narrow, by our tests.", "With spin–orbit coupling a gap in r²SCAN+rVV10 is usually too narrow, so it needn't be nearer the real one than the gap without."], "values": {"formation_energy_with_its_atom_put_in_its_element_eV": 2.59, "the_same_with_no_atom_moved_eV": 3.48, "element_as": "orthorhombic S₈ (space group Fddd)", "change_of_net_moment_muB": 0.0}, "structure": {"cell": {"a": 8.37, "c": 11.042}, "sites": [["Ba", "4e", 0, 0, 0.2815], ["Ba", "4g", 0.1576, 0.6576, 0], ["In", "4f", 0, 0.5, 0.3396], ["Te", "4h", 0.185, 0.685, 0.5], ["S", "2a", 0, 0, 0], ["S", "8k", 0.3433, 0.8433, 0.1952]], "relaxed_in": "r²SCAN+rVV10", "starting_structure": "a calculated one from the Materials Project"}, "ground_state": {"method": "r²SCAN+rVV10", "program": "dft", "energy_above_hull_meV_per_atom": 0, "magnetic_order": "none"}, "notes_on_the_results": {"notes": ["Of the sites that DFT relaxed, the cheapest is S2.", "Relaxing moves the nearest atom, In, by 0.71 Å inwards.", "The crystal's gap in r²SCAN+rVV10 is 2.39 eV, and the vacancy leaves no level deep in it, and no free electrons or holes. Its filled levels lie up to about 0.3 eV above the valence band, so any electrons that it frees lie there or lower.", "A learned potential (PET-OMat) gave DFT its first guesses, and found no other low minimum by pushing the atoms around this vacancy. From the undistorted crystal, DFT reached the same energy. Also relaxed: S1, 1.79 eV higher (its largest move is Ba's 0.20 Å and its highest filled level lies about 2.2 eV above the valence band)."]}, "run_times": {"this_property": ["The learned potential PET-OMat, relaxations of a supercell with a vacancy (77 atoms, 2 defect positions): 42 s on 16 vCPUs (AMD EPYC).", "r²SCAN+rVV10 relaxation in a fixed cell, 5 runs (4 k-points): from 34 s (77 atoms, 4 steps) to 4.8 min (77 atoms, spin-polarised, 6 steps) on 16 vCPUs, summing to 7.5 min.", "r²SCAN+rVV10 single point, 9 runs (77 atoms): from 17 s (4 k-points) to 72 s (4 k-points, spin-polarised) on 16 vCPUs (AMD EPYC), summing to 7.3 min.", "r²SCAN+rVV10 single point, 2 runs (26 atoms): 22 s (12 k-points) and 22 s (27 k-points) on 4 vCPUs (AMD EPYC).", "Together these used 4.2 vCPU-hours.", "Its runs, timed or not, include those on the perfect crystal, but not any shared ones behind its element's energy."]}}